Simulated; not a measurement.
{"formula": "BaZnO2", "space_group": "P3_121", "property": "core-level binding energy in X-ray photoemission", "of": {"line": "O 1s"}, "method": {"name": "HSE06 without the valence electrons' spin–orbit coupling, with a core electron taken out of one atom in a supercell of 72 atoms, and the valence electrons relaxed (ΔSCF)", "program": "dft", "known_error": "In our tests without moments, this calculation in HSE06 missed 25 measured lines of B to Ti by 0.45 eV on average, mostly on the low side."}, "notes": ["The hole leaves the supercell charged. The DFT code adds 0.48 eV for its periodic images, with the electrons' permittivity of 3.9 that it gives in r²SCAN.", "Counted from the valence band's top, an energy tells as much of that top as of the atom's charge, and a spectrum that is counted from the Fermi level would lie higher.", "The energies are the calculation's own, with no measured line to set their scale. In the supercell, the DFT code's search for a lower state of the electrons was off. Satellites, vibrations and surfaces are left out.", "The remaining notes are on the crystal's structure and ground state.", "The gap in r²SCAN is typically 20 to 30% too narrow, by our tests."], "values": {"binding_energy_from_the_valence_band_top_eV": 526.44, "counted_from": "the valence band's top"}, "structure": {"cell": {"a": 5.88, "c": 6.729}, "sites": [["Ba", "3a", 0.3458, 0, "1/3"], ["Zn", "3b", 0.4162, 0, "5/6"], ["O", "6c", 0.1269, 0.7035, 0.9592]], "relaxed_in": "r²SCAN", "starting_structure": "a measured one from the Crystallography Open Database"}, "ground_state": {"method": "r²SCAN", "program": "dft", "energy_above_hull_meV_per_atom": 0, "magnetic_order": "none"}, "notes_on_the_results": {"notes": ["The same calculation in plain r²SCAN gives 527.97 eV. Part of that difference is the core's own, and alike in all of the element's crystals."]}, "run_times": {"this_property": ["HSE06 single point (12 atoms, 18 k-points): 11 s on 16 vCPUs (Intel Xeon).", "r²SCAN DFPT permittivity and Born charges with their ground state (12 atoms, 5×5×5 k-mesh, 5×5×5 k-mesh for the density and further k-points of its own for the field's response): 13 s on 16 vCPUs (AMD EPYC).", "pydefect, image-charge correction: 2 s on 4 vCPUs (AMD EPYC).", "HSE06 ΔSCF core-level binding energy from a ground state and a spin-polarised core-hole run (72 atoms, 3 k-points): 33 min on 16 vCPUs (AMD EPYC).", "r²SCAN single point (12 atoms, 18 k-points): 6 s on 4 vCPUs (AMD EPYC).", "r²SCAN ΔSCF core-level binding energy from a ground state and a spin-polarised core-hole run (72 atoms, 3 k-points): 71 s on 16 vCPUs (AMD EPYC).", "Together these used 9.3 vCPU-hours."]}}